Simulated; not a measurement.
{"formula": "Ca2Zn4In3Al", "space_group": "P-4m2", "property": "orbital make-up of the electronic states", "method": {"name": "r²SCAN, with Löwdin's projections of the states", "program": "our DFT code", "known_error": "In our tests on 61 crystals, our DFT code and VASP agreed within 0.05 eV on a centre and 1 point on a share nine times in ten, but another choice of orbitals often changes a share by 10 to 60% of itself, and typically moves a centre by 0.1 eV, or by 0.3 for an early metal's d and 0.7 for a metal's p."}, "notes": ["Our DFT code projects the states on free atoms' orbitals, made orthogonal by Löwdin's method, and our own script averages over energy, so counts and shares are approximate.", "A shell's centre is the mean energy of the middle 80% of its filled states, over all its element's atoms, and its marks are the means around their 10% and 90% points. Its count includes its share of the bonds, so a formally empty shell has one too.", "In our tests against measurement (in arXiv:1505.05245 and arXiv:2007.11150), r²SCAN put the d states of Zn and Cd 1.6 to 3.2 eV too high.", "Energies are from the Fermi level, and states are counted down to −17 eV. A shell may have gaps between its marks, so its centre is a mean and needn't be a level. Weight in a distant band can pull a mark far out, and the centre too.", "Densities of states are of both spins, and are converged to about 5%, except beside narrow peaks and in dips. Those at the Fermi level are averaged over about 0.1 eV, so beside a steep edge they take in its tail.", "The rest of the states lies in shells that aren't named, such as most elements' outer s, or in no orbital, as between the atoms. Most metals' empty p shells aren't projected on, so their neighbours' counts and shares take in part of that weight.", "The empty d shell of Ca is projected on for the shares, and not for the counts.", "The d shell of Ca is wide enough to take in part of the neighbours' states, so its weight at the Fermi level can be too high.", "These states are calculated without spin–orbit coupling, which would split In 5p."], "structure": {"cell": {"a": 4.287, "c": 11.758}, "sites": [["Ca", "2g", 0, 0.5, 0.2562], ["Zn", "1a", 0, 0, 0], ["Zn", "1b", 0.5, 0.5, 0], ["Zn", "2g", 0, 0.5, 0.6379], ["In", "1c", 0.5, 0.5, 0.5], ["In", "2g", 0, 0.5, 0.8601], ["Al", "1d", 0, 0, 0.5]], "relaxed_in": "r²SCAN", "starting_structure": "a calculated one from the Alexandria database"}, "values": {"filled_shells": {"Zn 3d": {"electrons_per_atom": 10.0, "centre_eV": -7.52, "lower_mark_eV": -7.8, "upper_mark_eV": -7.2}, "In 5s": {"electrons_per_atom": 1.5, "centre_eV": -5.83, "lower_mark_eV": -8.6, "upper_mark_eV": -2.1}, "In 5p": {"electrons_per_atom": 3.2, "centre_eV": -2.45, "lower_mark_eV": -6.4, "upper_mark_eV": -0.4}, "Al 3p": {"electrons_per_atom": 2.8, "centre_eV": -2.92, "lower_mark_eV": -7.5, "upper_mark_eV": -0.6}}, "states_at_the_fermi_level_per_eV_per_atom": 0.36, "mean_states_per_eV_per_atom_in_ranges_from_the_fermi_level": {"−1.5 to 0 eV": 0.44, "−0.3 to 0 eV": 0.38, "0 to 0.3 eV": 0.34, "0 to 1.5 eV": 0.24}, "shares_at_the_fermi_level_percent": {"In 5p": 49, "Ca 3d": 20, "Al 3p": 10, "In 5s": 3, "Zn 3d": 1, "the rest": 17}, "states_at_the_fermi_level_per_eV_per_atom_of_its_element": {"Ca 3d": 0.35, "Zn 3d": 0.011, "In 5s": 0.033, "In 5p": 0.59, "Al 3p": 0.37}}, "ground_state": {"method": "r²SCAN", "program": "our DFT code", "energy_above_hull_meV_per_atom": 75, "magnetic_order": "none"}, "notes_on_the_results": {"notes": ["Within 1.5 eV of the Fermi level the density of states, per eV and atom and averaged over about 0.1 eV, is highest (0.52) at −1.20 eV. Within 1.5 eV of the Fermi level it is lowest (0.17) at +0.60 eV."]}, "run_times": {"this_property": ["Our DFT code, r²SCAN single point with density of states, 2 runs (10 atoms, 192 k-points, 1,350-point k-mesh for the density of states): 27 to 28 s each on 16 vCPUs (AMD EPYC).", "Of these, the runs added for the analysis of the shells (methods run: r²SCAN) used 7.5 vCPU-minutes.", "Of these, the runs added for the analysis of the Fermi level (methods run: r²SCAN) used 7.2 vCPU-minutes.", "A calculation may also rest on runs that weren't added for it."]}}